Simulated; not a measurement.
{"formula": "C14H15N3S", "space_group": "P-1", "property": "relaxed structure and formation energy", "method": {"name": "r²SCAN+rVV10", "program": "dft", "known_error": "On molecular and organic crystals with hydrogen in our tests, none with a Hubbard U, it put 14 formation energies 0.1 eV per atom below their measured enthalpies, and made volumes 5% too small, on average. Its competing phases and elements may have used any of our builds. Put on one zero, their energies agreed within 0.13 meV per atom in nine of ten, but about one magnetic run in fifty ended in another state."}, "notes": ["DFT took every step of the relaxation. No distortion of lower symmetry was looked for, except any that an order of spins or orbitals brings, so the crystal may be unstable against one.", "The hull is built from a list of measured and predicted phases of these elements, in the same method. Most of those were relaxed by a learned potential and then loosely by DFT, which in a few left the potential's cell as it was.", "The formation energy leaves out zero-point energy, which matters with so much hydrogen, and in our tests those of compounds rich in N–H bonds lay 0.06 to 0.19 eV per atom below their measured enthalpies.", "The cohesive energy is relative to free atoms, and not to free molecules.", "An organic compound can lie far above the hull and still keep, since its bonds change only over high barriers.", "The groups are judged by their atoms' distances, and leave out bonds to metals.", "A label such as C1 counts that element's sites, in the structure's order.", "The formation energy is relative to graphite, H₂ molecules, N₂ molecules and orthorhombic S₈.", "Our list of phases has no other structure of this formula, so none was compared.", "In a crystal of molecules, the gap in r²SCAN+rVV10 was typically 35 to 45% narrower than by G₀W₀ in our tests."], "values": {"formation_energy_eV_per_atom": -0.024, "energy_above_hull_meV_per_atom": 185, "cohesive_energy_eV_per_atom": 4.89, "band_gap_eV": 2.82, "gap_is_direct": false, "least_direct_gap_eV": 2.89, "density_g_per_cm3": 1.36, "volume_Å3_per_atom": 9.53, "magnetic_order": "none", "covalent_groups_of_non_metals_per_formula_unit": {"C14H15N3S": 1}, "dimensions_of_bonding": 0, "is_polar": false, "nearest_neighbours_Å": {"H–N": 1.02, "C–H": 1.08, "C–N": 1.29, "C–C": 1.37, "C–S": 1.68}, "neighbours": {"C1": "2 N at 1.34 and 1.36 Å (115° apart) and 1 S at 1.68 Å", "C2, C3, C6, C7, C9, C10 and C11": "1 H at 1.08 to 1.09 Å and 2 C at 1.37 to 1.42 Å (C–C–C 120 to 121°)", "C4 and C13": "2 C at 1.37 to 1.49 Å and 1 N at 1.29 to 1.42 Å", "C5 and C8": "3 C at 1.41 to 1.43 Å", "C12 and C14": "3 H at 1.09 to 1.10 Å and 1 C at 1.49 Å", "H1, H2, H5, H6, H7, H8, H9, H10, H11, H12, H13, H14 and H15": "1 C at 1.08 to 1.10 Å", "H3": "1 N at 1.02 Å, with 1 N to the side at 2.08 Å (N–H···N 108°)", "H4": "1 N at 1.02 Å, facing 1 S at 2.57 Å (N–H···S 168°)", "N1": "1 H at 1.02 Å and 2 C at 1.34 and 1.42 Å (C–N–C 126°)", "N2": "1 H at 1.02 Å, 1 C at 1.36 Å and 1 N at 1.37 Å (C–N–N 119°)", "N3": "1 C at 1.29 Å and 1 N at 1.37 Å (C–N–N 119°)", "S": "1 C at 1.68 Å"}, "lowest_mixture_of_other_formulas": [{"formula": "C", "share_of_atoms": 0.394}, {"formula": "(NH4)2S", "space_group": "Fm-3m", "share_of_atoms": 0.333, "formation_energy_eV_per_atom": -0.377, "structure_is_from": "OQMD"}, {"formula": "CH4", "space_group": "I-43m", "share_of_atoms": 0.151, "formation_energy_eV_per_atom": -0.258, "structure_is_from": "the Materials Project"}, {"formula": "NH3", "space_group": "P2_13", "share_of_atoms": 0.121, "formation_energy_eV_per_atom": -0.365, "structure_is_from": "the Materials Project"}], "energy_above_that_mixture_meV_per_atom": 185}, "structure": {"cell": {"a": 8.583, "b": 8.918, "c": 9.324, "alpha": 103.37, "beta": 95.38, "gamma": 112.37}, "sites": [["C", "2i", 0.0148, 0.1664, 0.3117], ["C", "2i", 0.0289, 0.4631, 0.7844], ["C", "2i", 0.0545, 0.3194, 0.78], ["C", "2i", 0.1156, 0.7714, 0.9016], ["C", "2i", 0.1345, 0.6186, 0.8939], ["C", "2i", 0.1848, 0.3239, 0.8871], ["C", "2i", 0.2259, 0.921, 0.0059], ["C", "2i", 0.2706, 0.6246, 0.9991], ["C", "2i", 0.2898, 0.4729, 0.9946], ["C", "2i", 0.3639, 0.9267, 0.104], ["C", "2i", 0.3858, 0.7815, 0.1007], ["C", "2i", 0.383, 0.6192, 0.6445], ["C", "2i", 0.4615, 0.3029, 0.4165], ["C", "2i", 0.4871, 0.2651, 0.5623], ["H", "2i", 0.0249, 0.7977, 0.307], ["H", "2i", 0.0708, 0.5411, 0.299], ["H", "2i", 0.1459, 0.298, 0.1825], ["H", "2i", 0.1665, 0.1294, 0.4698], ["H", "2i", 0.203, 0.2089, 0.8811], ["H", "2i", 0.2062, 0.0351, 0.0113], ["H", "2i", 0.291, 0.5005, 0.5637], ["H", "2i", 0.3166, 0.7034, 0.6621], ["H", "2i", 0.3918, 0.4776, 0.0763], ["H", "2i", 0.3826, 0.6543, 0.3737], ["H", "2i", 0.3956, 0.2828, 0.631], ["H", "2i", 0.4156, 0.5963, 0.7507], ["H", "2i", 0.4707, 0.1335, 0.5427], ["H", "2i", 0.4545, 1.0466, 0.1809], ["H", "2i", 0.4947, 0.7872, 0.1741], ["N", "2i", 0.0245, 0.2342, 0.1964], ["N", "2i", 0.1687, 0.188, 0.3872], ["N", "2i", 0.3147, 0.2678, 0.3368], ["S", "2i", 0.1684, 0.9344, 0.6331]], "relaxed_in": "r²SCAN+rVV10", "before_relaxation": {"source": "a measured one from the Crystallography Open Database", "space_group": "P-1", "cell": {"a": 8.857, "b": 8.964, "c": 9.679, "alpha": 98.9, "beta": 99.32, "gamma": 113.36}, "sites": [["C", "2i", 0.0144, 0.1636, 0.3036], ["C", "2i", 0.0198, 0.4674, 0.7831], ["C", "2i", 0.0381, 0.323, 0.7752], ["C", "2i", 0.1212, 0.768, 0.9049], ["C", "2i", 0.1326, 0.613, 0.891], ["C", "2i", 0.1678, 0.3167, 0.8755], ["C", "2i", 0.2363, 0.9053, 0.0072], ["C", "2i", 0.2664, 0.607, 0.9888], ["C", "2i", 0.2761, 0.4504, 0.9774], ["C", "2i", 0.3708, 0.8978, 0.0996], ["C", "2i", 0.3846, 0.7533, 0.0907], ["C", "2i", 0.3945, 0.6225, 0.6513], ["C", "2i", 0.4533, 0.2854, 0.401], ["C", "2i", 0.4843, 0.2307, 0.5345], ["H", "2i", 0.0355, 0.772, 0.2969], ["H", "2i", 0.0673, 0.5296, 0.2827], ["H", "2i", 0.112, 0.274, 0.179], ["H", "2i", 0.158, 0.12, 0.438], ["H", "2i", 0.1776, 0.2165, 0.8701], ["H", "2i", 0.2258, 0.0053, 0.0161], ["H", "2i", 0.3152, 0.5263, 0.5767], ["H", "2i", 0.342, 0.6949, 0.6761], ["H", "2i", 0.3602, 0.4425, 0.0429], ["H", "2i", 0.396, 0.7198, 0.4225], ["H", "2i", 0.428, 0.2654, 0.6008], ["H", "2i", 0.4282, 0.5871, 0.7349], ["H", "2i", 0.441, 0.1109, 0.5121], ["H", "2i", 0.451, 0.9937, 0.1674], ["H", "2i", 0.4741, 0.75, 0.1533], ["N", "2i", 0.019, 0.2271, 0.1871], ["N", "2i", 0.166, 0.1795, 0.377], ["N", "2i", 0.3091, 0.263, 0.3295], ["S", "2i", 0.1616, 0.928, 0.64]]}}, "measured": ["The calculation began from the structure of COD 7015371 (Basu and Das, Dalton transactions, 2011, doi:10.1039/c0dt01549k)."], "notes_on_the_results": {"notes": ["Its volume ends 7% smaller than in the measured structure from which it began. The calculation leaves out thermal and zero-point expansion.", "The strongest bonds, judged by their lengths, form separate C₁₄H₁₅N₃S groups, and the shortest contact between those is H–H at 2.19 Å. Between atoms other than H it is C–C at 3.26 Å.", "No moments survive from a start with parallel spins.", "The band gap is indirect, from a point near k = (−0.26, 0.32, 0.43) to the zone-boundary point k = (0, 0.5, 0). The least direct gap lies at a point near k = (−0.07, 0.45, 0.25). Here k is in the reciprocal axes of the conventional cell."]}, "run_times": {"relaxation_and_ground_state": ["The learned potential PET-MAD, first guess at the structure, which DFT may not use (66 atoms): 78 s on 4 vCPUs (AMD EPYC).", "r²SCAN+rVV10 single point, 2 runs (66 atoms, 18 k-points, spin-polarised): 13 to 14 s each on 16 vCPUs (AMD EPYC).", "r²SCAN+rVV10 relaxation, 7 runs (66 atoms): from 7 s (18 k-points, 2 steps) to 43 s (18 k-points, 21 steps) on 16 vCPUs (AMD EPYC), summing to 3.1 min.", "r²SCAN+rVV10 single point with band energies, 2 runs (66 atoms, 18 k-points): 25 s (bands at 75 k-points) and 28 s (bands at 76 k-points) on 16 vCPUs (AMD EPYC).", "Together these used 76 vCPU-minutes."]}}